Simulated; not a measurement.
{"formula": "BiPtTe", "space_group": "P2_13", "property": "band gap", "method": {"name": "HSE06, without phonons or spin–orbit coupling, but for the values that name the coupling", "program": "dft", "known_error": "In our tests HSE06 closed several narrow gaps, of up to 0.3 eV, and an optical one of 0.75 eV. A zero can also be false where the real crystal has a lower symmetry."}, "notes": ["The calculation keeps the crystal's symmetry, so it could miss a gap that needs orbitals or charges to order, or atoms to pair."], "structure": {"cell": {"a": 6.69}, "sites": [["Bi", "4a", 0.3689, 0.3689, 0.3689], ["Pt", "4a", 0.0041, 0.0041, 0.0041], ["Te", "4a", 0.6269, 0.6269, 0.6269]], "relaxed_in": "r²SCAN+rVV10", "starting_structure": "a calculated one from the Materials Project"}, "values": {"band_gap_eV": 0.0, "band_gap_with_spin_orbit_eV": 0.0}, "measured": ["Measured on PtBiTe (pyrite type): band gap 0 eV (a metal, no gap)."], "ground_state": {"method": "r²SCAN+rVV10", "program": "dft", "energy_above_hull_meV_per_atom": 0, "band_gap_eV": 0.0, "band_gap_with_spin_orbit_eV": 0.0, "magnetic_order": "none"}, "notes_on_the_results": {"notes": ["When HSE06 is made self-consistent with spin–orbit coupling, there is still no gap.", "The remaining notes are on the crystal's structure and ground state.", "An estimate puts this formula's other structure higher. It rests on a stored DFT result in the DFT code's r²SCAN, shifted by a fit to the scale of the DFT code's r²SCAN+rVV10. Only the shift depends on a structure that a learned potential relaxed."]}, "run_times": {"this_property": ["HSE06 single point with band energies (12 atoms, 54 k-points, bands at 3 k-points): 93 s on 16 vCPUs (Intel Xeon).", "HSE06 single point (12 atoms, 54 k-points): 73 s on 16 vCPUs (Intel Xeon).", "r²SCAN+SOC single point with band energies (12 atoms, 5×5×5 k-mesh, with a search for the band edges over many further k-points): 10 min on 16 vCPUs (AMD EPYC).", "HSE06+SOC single point with band energies (12 atoms, 54 k-points, bands at 2 k-points): 7.9 min on 16 vCPUs (Intel Xeon).", "r²SCAN single point, 2 runs (12 atoms): 7 s (32 k-points) and 36 s (432 k-points) on 4 vCPUs (AMD EPYC).", "r²SCAN single point with band energies (12 atoms, 250 k-points, bands at 58 k-points): 26 s on 16 vCPUs (Intel Xeon).", "Together these used 5.8 vCPU-hours."]}}